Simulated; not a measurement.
{"formula": "Y2AgAu4Al3", "space_group": "P-4m2", "property": "Bader charges", "method": {"name": "r²SCAN, with Bader's analysis of the density", "program": "our DFT code", "known_error": "In our tests on over 100 crystals, our DFT code's and VASP's mean charges of an element differed by 0.01 e in the median, and by about 0.3 e at most, in perchlorates, where our DFT code's match a calculation with all the electrons."}, "notes": ["Sites are numbered by element in the order of the structure's list, and are given only where an element's atoms differ by 0.05 e or more.", "A Bader charge is not an oxidation state: in a salt it's usually smaller, and in an alloy it also counts how the atoms share the space.", "Our own script averages the atoms' charges, and gives any maximum of the density on a bond between two like atoms of a non-metal or metalloid to those atoms.", "Electrons between the atoms, as in an electride, count as an atom's unless the density has a maximum there.", "The values leave out spin–orbit coupling."], "structure": {"cell": {"a": 4.278, "c": 10.9}, "sites": [["Y", "2g", 0, 0.5, 0.2524], ["Ag", "1a", 0, 0, 0], ["Au", "1c", 0.5, 0.5, 0.5], ["Au", "1d", 0, 0, 0.5], ["Au", "2g", 0, 0.5, 0.8501], ["Al", "1b", 0.5, 0.5, 0], ["Al", "2g", 0, 0.5, 0.6269]], "relaxed_in": "r²SCAN", "starting_structure": "a calculated one from the Alexandria database"}, "values": {"mean_charges_e": {"Y": 1.81, "Ag": -0.31, "Au": -2.04, "Al": 1.61}, "charges_of_unlike_sites_e": {"Au1": -1.9, "Au2": -1.92, "Au3": -2.16, "Al1": 1.32, "Al2": 1.75}, "mean_basin_volumes_Å3": {"Y": 16.6, "Ag": 20.0, "Au": 29.8, "Al": 9.0}}, "ground_state": {"method": "r²SCAN", "program": "our DFT code", "energy_above_hull_meV_per_atom": 87, "magnetic_order": "none"}, "run_times": {"this_property": ["Our DFT code, r²SCAN single point with Bader charges (10 atoms, 432 k-points): 34 s on 4 vCPUs (AMD EPYC)."]}}